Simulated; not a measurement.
{"material": "amorphous SiO₂/largely crystalline HfO₂ with an oxide layer of 50% Hg and 50% Mo", "family": "dipole layers between amorphous silica and largely crystalline hafnia", "design": {"dopant": "Mo", "codopant": "Hg", "share": 50}, "added_cations_1e14_per_cm2": {"Hg": 3.63, "Mo": 3.63}, "method": "Learned potentials made this structure. NEP89 quenched the two films, and PET-MAD relaxed them, and then, with every mass set to 25 u, melted the middle of the stack at 5000 K, held it at 3200 K for 4.5 ps, cooled it to 1400 K in 9 ps and then to 100 K, and relaxed it. r²SCAN at 500 eV (PAW, Γ point, dipole correction) then relaxed it for up to 12 steps, towards 0.12 eV/Å. Atoms tagged 0 stayed where the potentials put them, and those tagged 2 moved as one body. The undoped stacks' and crystalline oxides' values were calculated beforehand in the DFT code, with the same PAW files. A threshold shift is the vacuum step of a blank, which is the same stack with a layer of HfO₂, less this stack's.", "check_against_measurements": "This method missed its check: for six elements, differences between mean shifts were 0.32 V off, where 0.25 was allowed and predicting no change gives 0.44. That supports a large change's direction, and not its size. The other quantities are unchecked. No measured shift was compared for Hg. No measured shift was compared for Mo.", "limits": "There is no silicon channel, gate metal or fixed charge, and the layer was put at the interface by hand. The potentials have no explicit long-range electrostatics. PET-MAD's energies favour large dipoles more than r²SCAN's do, so it probably exaggerates differences between layers. The slab's free faces can set its gap. The melt's height is fixed by an assumed volume for each oxide, which the added thickness mostly repeats.", "note": "This is one small glass. Its step scatters from glass to glass by 0.6 to 1.2 V, depending on the layer, so only the mean of many is a prediction. A state's shares are as the DFT code divides it among the atoms, and another division would give other shares.", "zero_of_the_shifts": "The blank only adds HfO₂ to HfO₂, which should shift nothing, yet its vacuum step lies 0.26 ± 0.05 V from that of the stack with no layer, for an unknown cause. So the zero of these shifts is unsure by about that much, and those from the blank were mostly more negative than the measured ones.", "threshold_shift_of_all_cells_V": {"mean": -0.669, "standard_error": 0.073, "cells": 98, "mean_from_the_stack_with_no_layer": -0.416}, "left_out_of_the_mean_because": "the gap was under 0.2 eV", "r2SCAN": {"vacuum_step_hafnia_less_silica_eV": -1.58, "slab_gap_eV": 0.062, "highest_filled_state_shares": {"O": 0.93, "Si": 0.0, "Hf": 0.04, "Mo": 0.0, "Hg": 0.02}, "lowest_empty_state_shares": {"O": 0.95, "Si": 0.0, "Hf": 0.04, "Mo": 0.0, "Hg": 0.01}, "threshold_shift_V": 0.087, "largest_force_left_eV_per_angstrom": 0.117, "dopants": {"Hg": {"effective_coordination_number": 2.36, "oxygen_bond_angstrom": 2.226, "share_of_its_oxygens_on_Si": 0.11, "share_of_its_oxygens_on_Hf": 0.44}, "Mo": {"effective_coordination_number": 3.83, "oxygen_bond_angstrom": 1.786, "share_of_its_oxygens_on_Si": 0.06, "share_of_its_oxygens_on_Hf": 0.5}}, "Si_O_Si_bridges": 47, "oxygens_on_one_Si": 2, "O_O_bonds": 0}, "structure_from_the_learned_potentials": {"cell_angstrom": [10.5, 10.5, 30.0], "elements": "O Si Si O O Si Si O O Si O O Si O O O O O Si O O O O O O O O O Si O O Si O O O Si Si O O O Si O O O Si O O Si O O Si Si Si O Si O O O O Si O O Si Si Si O Si Si O O O O Hf Hf O Hf Hf O O O Hf Hf O O O O O O O O O O Hf O O O Hf Hf Hf O O O O O O Hf O Hf O O O O O O O O O Hf Hf Hf O O O Hf O O O Hf O O Hf Hf Hf O O Hf O O Hf O O Hf O Hf O O O Mo O O Mo O Hg O Hg O O O O Hg O Mo Hg O O O O Mo", "tags": "100010111110100100110000101010101110111100001000010111000110101000100110121112112212122212122221121221112221121211222221211111121211212222111122111111111111111111111111", "positions_angstrom": [[10.463, 10.423, 10.1], [2.773, 7.508, 6.088], [5.548, 6.995, 6.893], [3.584, 1.217, 7.834], [0.129, 2.46, 10.473], [3.217, 6.475, 8.599], [8.853, 5.381, 10.212], [1.941, 3.561, 12.076], [4.613, 10.429, 9.912], [4.895, 9.559, 11.288], [8.326, 2.499, 9.227], [2.497, 7.604, 7.688], [1.496, 2.179, 11.304], [8.548, 8.969, 5.931], [0.393, 4.509, 6.667], [0.511, 8.64, 12.107], [6.854, 7.806, 7.405], [10.115, 5.268, 9.03], [4.056, 1.411, 9.445], [3.623, 9.881, 12.213], [9.142, 8.653, 8.501], [6.147, 5.694, 6.131], [2.276, 0.732, 5.701], [8.913, 0.657, 7.468], [9.202, 6.816, 10.895], [10.33, 0.14, 5.323], [8.486, 7.686, 15.731], [8.212, 4.478, 7.374], [0.036, 10.152, 11.732], [4.796, 1.503, 5.551], [9.056, 4.203, 11.292], [2.027, 4.667, 6.621], [3.038, 6.771, 10.139], [6.302, 10.142, 11.934], [2.706, 1.77, 10.298], [0.05, 9.358, 8.921], [5.824, 4.124, 9.594], [0.998, 0.881, 12.233], [5.072, 7.882, 11.228], [1.005, 6.069, 11.744], [6.69, 4.342, 6.832], [7.545, 0.778, 5.207], [4.416, 7.71, 5.936], [2.776, 3.269, 6.211], [7.689, 0.263, 11.389], [5.593, 3.934, 7.974], [2.401, 5.958, 5.653], [9.656, 5.201, 7.483], [9.346, 6.672, 6.872], [3.888, 8.272, 15.738], [8.824, 0.057, 5.936], [2.031, 5.13, 12.584], [0.268, 7.36, 11.096], [0.723, 8.029, 9.675], [1.202, 10.078, 6.028], [2.55, 5.073, 8.109], [4.798, 6.534, 8.253], [7.29, 4.986, 9.746], [4.968, 5.113, 10.543], [6.364, 1.635, 5.964], [8.078, 1.836, 11.674], [6.475, 1.238, 7.546], [9.05, 2.708, 10.695], [3.366, 1.736, 6.318], [7.773, 1.135, 8.53], [0.888, 9.844, 7.619], [4.263, 6.451, 11.152], [8.456, 7.984, 7.196], [6.737, 3.186, 5.719], [3.511, 5.873, 12.467], [7.561, 0.106, 9.759], [1.851, 8.677, 5.435], [2.72, 5.845, 19.378], [4.56, 2.145, 24.367], [4.407, 4.613, 19.066], [8.041, 3.264, 20.667], [1.015, 8.361, 20.682], [2.809, 0.997, 24.791], [2.798, 4.577, 21.104], [4.394, 5.256, 15.387], [2.806, 10.063, 23.264], [6.312, 10.061, 23.262], [1.112, 0.269, 15.42], [4.559, 3.398, 22.785], [2.799, 7.235, 20.968], [6.312, 8.688, 24.732], [9.81, 8.687, 24.743], [8.07, 8.65, 22.78], [9.827, 9.786, 21.1], [2.807, 6.249, 24.792], [6.291, 7.302, 20.545], [4.56, 0.674, 22.976], [9.807, 4.807, 23.268], [8.059, 5.926, 22.972], [6.31, 0.996, 24.79], [2.744, 9.813, 21.112], [4.604, 3.299, 20.608], [4.559, 7.396, 24.364], [8.05, 8.268, 20.68], [1.051, 8.65, 22.78], [8.062, 3.4, 22.783], [9.764, 7.166, 20.927], [6.306, 4.479, 21.176], [4.6, 1.791, 18.894], [1.058, 0.677, 22.975], [2.806, 4.809, 23.27], [4.558, 5.923, 22.977], [1.026, 3.15, 20.67], [6.33, 9.811, 21.17], [6.311, 3.438, 24.738], [9.784, 2.03, 20.928], [8.061, 0.677, 22.972], [6.256, 2.041, 20.854], [1.064, 8.255, 16.364], [1.058, 3.398, 22.788], [2.805, 8.689, 24.732], [6.309, 6.248, 24.791], [8.061, 2.144, 24.366], [6.309, 4.81, 23.267], [4.65, 8.808, 17.427], [4.56, 8.648, 22.78], [1.775, 5.152, 14.181], [8.296, 4.794, 19.312], [6.35, 0.569, 19.479], [8.64, 7.439, 18.774], [4.604, 9.825, 19.335], [9.932, 5.723, 17.502], [8.061, 7.396, 24.363], [7.996, 9.759, 19.279], [9.805, 3.436, 24.742], [9.778, 0.586, 19.464], [2.764, 0.551, 19.453], [1.056, 7.397, 24.364], [2.876, 10.278, 17.465], [9.806, 6.244, 24.792], [9.809, 10.058, 23.266], [9.809, 0.993, 24.793], [1.057, 5.924, 22.976], [4.553, 8.31, 20.687], [2.806, 3.14, 16.117], [5.202, 2.573, 9.91], [7.958, 8.787, 17.368], [2.809, 3.438, 24.743], [1.058, 2.143, 24.37], [0.961, 4.562, 19.231], [7.514, 4.961, 16.735], [2.882, 2.083, 20.81], [9.881, 5.816, 19.186], [9.862, 4.511, 21.167], [8.951, 10.063, 12.126], [8.243, 5.865, 15.392], [9.71, 10.185, 17.399], [6.16, 3.664, 14.973], [3.998, 7.425, 18.79], [3.649, 9.07, 14.007], [1.044, 9.73, 19.155], [6.303, 7.639, 17.41], [1.023, 1.703, 19.105], [7.071, 5.488, 14.074], [6.245, 5.744, 18.594], [8.058, 1.786, 19.108], [2.773, 4.832, 15.757], [5.065, 2.241, 16.822], [6.307, 10.177, 17.349], [9.666, 5.108, 14.869], [2.384, 5.692, 17.24], [0.996, 7.021, 19.172], [1.054, 9.864, 16.853]]}, "structure_after_r2SCAN": {"cell_angstrom": [10.5, 10.5, 30.0], "elements": "O Si Si O O Si Si O O Si O O Si O O O O O Si O O O O O O O O O Si O O Si O O O Si Si O O O Si O O O Si O O Si O O Si Si Si O Si O O O O Si O O Si Si Si O Si Si O O O O Hf Hf O Hf Hf O O O Hf Hf O O O O O O O O O O Hf O O O Hf Hf Hf O O O O O O Hf O Hf O O O O O O O O O Hf Hf Hf O O O Hf O O O Hf O O Hf Hf Hf O O Hf O O Hf O O Hf O Hf O O O Mo O O Mo O Hg O Hg O O O O Hg O Mo Hg O O O O Mo", "tags": "100010111110100100110000101010101110111100001000010111000110101000100110121112112212122212122221121221112221121211222221211111121211212222111122111111111111111111111111", "positions_angstrom": [[10.464, 10.414, 10.107], [2.773, 7.508, 6.088], [5.548, 6.995, 6.893], [3.584, 1.217, 7.834], [0.094, 2.446, 10.484], [3.217, 6.475, 8.599], [8.837, 5.377, 10.195], [1.937, 3.536, 12.043], [4.571, 10.427, 9.966], [4.87, 9.56, 11.339], [8.306, 2.502, 9.23], [2.497, 7.604, 7.688], [1.471, 2.152, 11.284], [8.548, 8.969, 5.931], [0.393, 4.509, 6.667], [0.488, 8.615, 12.098], [6.854, 7.806, 7.405], [10.115, 5.268, 9.03], [4.039, 1.406, 9.446], [3.639, 9.9, 12.32], [9.142, 8.653, 8.501], [6.147, 5.694, 6.131], [2.276, 0.732, 5.701], [8.913, 0.657, 7.468], [9.161, 6.826, 10.869], [10.33, 0.14, 5.323], [7.653, 7.137, 15.582], [8.212, 4.478, 7.374], [0.022, 10.137, 11.735], [4.796, 1.503, 5.551], [9.033, 4.207, 11.284], [2.027, 4.667, 6.621], [3.032, 6.766, 10.141], [6.29, 10.138, 11.948], [2.67, 1.75, 10.276], [0.05, 9.358, 8.921], [5.805, 4.128, 9.595], [0.989, 0.865, 12.237], [5.015, 7.877, 11.306], [0.958, 6.042, 11.671], [6.69, 4.342, 6.832], [7.545, 0.778, 5.207], [4.416, 7.71, 5.936], [2.776, 3.269, 6.211], [7.672, 0.257, 11.386], [5.593, 3.934, 7.974], [2.401, 5.958, 5.653], [9.656, 5.201, 7.483], [9.346, 6.672, 6.872], [3.246, 7.772, 15.582], [8.824, 0.057, 5.936], [1.956, 5.104, 12.525], [0.231, 7.355, 11.06], [0.721, 8.024, 9.661], [1.202, 10.078, 6.028], [2.55, 5.073, 8.109], [4.798, 6.534, 8.253], [7.272, 4.986, 9.742], [4.954, 5.114, 10.563], [6.364, 1.635, 5.964], [8.049, 1.83, 11.674], [6.475, 1.238, 7.546], [9.019, 2.708, 10.701], [3.366, 1.736, 6.318], [7.773, 1.135, 8.53], [0.888, 9.844, 7.619], [4.227, 6.434, 11.179], [8.456, 7.984, 7.196], [6.737, 3.186, 5.719], [3.434, 5.847, 12.48], [7.555, 0.104, 9.758], [1.851, 8.677, 5.435], [1.96, 5.143, 19.323], [3.815, 1.36, 24.325], [3.698, 3.974, 19.053], [7.354, 2.529, 20.59], [0.28, 7.633, 20.637], [2.064, 0.211, 24.75], [2.056, 3.8, 21.027], [3.974, 4.799, 15.708], [2.062, 9.277, 23.222], [5.567, 9.276, 23.22], [0.345, -0.484, 15.296], [3.815, 2.613, 22.744], [2.053, 6.473, 20.929], [5.567, 7.903, 24.69], [9.065, 7.902, 24.702], [7.326, 7.865, 22.739], [9.071, 9.012, 21.041], [2.063, 5.464, 24.751], [5.539, 6.576, 20.536], [3.815, -0.112, 22.935], [9.062, 4.022, 23.226], [7.314, 5.141, 22.931], [5.566, 0.211, 24.748], [1.997, 9.047, 21.055], [3.846, 2.563, 20.532], [3.814, 6.61, 24.322], [7.284, 7.55, 20.627], [0.307, 7.864, 22.739], [7.317, 2.615, 22.742], [9.008, 6.377, 20.797], [5.608, 3.721, 21.058], [3.916, 1.154, 18.811], [0.314, -0.108, 22.933], [2.061, 4.024, 23.229], [3.813, 5.138, 22.936], [0.305, 2.433, 20.6], [5.582, 9.076, 21.105], [5.566, 2.652, 24.697], [9.058, 1.27, 20.908], [7.317, -0.109, 22.93], [5.524, 1.318, 20.864], [0.33, 7.537, 16.31], [0.314, 2.613, 22.746], [2.06, 7.904, 24.69], [5.564, 5.463, 24.749], [7.317, 1.358, 24.324], [5.564, 4.024, 23.226], [3.892, 8.157, 17.37], [3.816, 7.863, 22.739], [1.547, 5.095, 14.1], [7.791, 4.013, 19.17], [5.604, -0.119, 19.415], [7.899, 6.796, 18.665], [3.853, 9.155, 19.294], [9.263, 5.238, 17.229], [7.316, 6.61, 24.322], [7.242, 9.07, 19.229], [9.06, 2.65, 24.7], [9.04, -0.155, 19.399], [2.013, -0.188, 19.4], [0.311, 6.611, 24.323], [2.114, 9.592, 17.402], [9.061, 5.459, 24.751], [9.065, 9.272, 23.224], [9.064, 0.207, 24.751], [0.312, 5.139, 22.935], [3.802, 7.589, 20.629], [2.239, 2.693, 15.688], [5.176, 2.576, 9.915], [7.189, 8.168, 17.265], [2.064, 2.653, 24.701], [0.314, 1.357, 24.328], [0.162, 3.921, 19.232], [6.909, 4.376, 16.549], [2.158, 1.33, 20.745], [9.144, 5.252, 18.898], [9.09, 3.666, 21.192], [8.938, 10.058, 12.12], [7.553, 5.321, 15.163], [8.974, 9.495, 17.347], [5.475, 3.014, 14.75], [3.216, 6.767, 18.728], [3.381, 8.816, 13.944], [0.298, 9.038, 19.118], [5.551, 7.0, 17.393], [0.274, 1.014, 19.052], [6.372, 4.892, 13.884], [5.348, 4.838, 18.032], [7.323, 1.092, 19.066], [2.286, 4.412, 15.682], [4.446, 1.608, 16.704], [5.548, 9.538, 17.311], [9.02, 4.69, 14.61], [1.655, 4.98, 17.224], [0.282, 6.372, 19.058], [0.311, 9.155, 16.755]]}, "run_times": ["melt and quench of 2 cells with the learned potential PET-MAD, 64 runs (168 atoms): 3,523 to 6,731 s each on 4 vCPUs (AMD EPYC, Intel Xeon).", "r²SCAN relaxation, 121 runs (168 atoms): 166 to 1,417 s each on 16 vCPUs (AMD EPYC, Intel Xeon).", "HSE06 single point, 3 runs (168 atoms): 482 to 1,076 s each on 16 vCPUs (AMD EPYC, Intel Xeon)."]}